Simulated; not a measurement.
{"formula": "Au2AgGe", "space_group": "Fm-3m", "property": "relaxed structure and formation energy", "method": {"name": "r²SCAN", "program": "dft", "known_error": "On alloys and other crystals with few anions or none in our tests, it missed measured formation enthalpies by 0.05 eV per atom and volumes by 1.5% on average. Its competing phases and elements may have used any of our builds. Put on one zero, their energies agreed within 0.13 meV per atom in nine of ten, but about one magnetic run in fifty ended in another state."}, "notes": ["A learned potential took the relaxation's first steps, and DFT finished it. No distortion of lower symmetry was looked for, except any that an order of spins or orbitals brings, so the crystal may be unstable against one.", "The values with spin–orbit coupling rest on a further run, with no atom moved. All the others leave it out.", "The hull is built from a list of measured and predicted phases of these elements, in the same method. Most of those were relaxed by a learned potential and then loosely by DFT, which in a few left the potential's cell as it was.", "In our tests the cohesive energies of 22 transition metals missed by 0.4 eV per atom on average, and a compound carries its elements' errors in proportion.", "The states at the Fermi level are averaged over about 0.1 eV.", "The formation energy is relative to fcc Au, fcc Ag and diamond Ge.", "Our list of phases has no other structure of this formula, so none was compared."], "structure": {"cell": {"a": 6.574}, "sites": [["Au", "8c", 0.25, 0.25, 0.25], ["Ag", "4a", 0, 0, 0], ["Ge", "4b", 0.5, 0.5, 0.5]], "relaxed_in": "r²SCAN", "before_relaxation": {"source": "a calculated one from the Alexandria database", "space_group": "Fm-3m", "cell": {"a": 6.639}, "sites": [["Au", "8c", 0.25, 0.25, 0.25], ["Ag", "4a", 0, 0, 0], ["Ge", "4b", 0.5, 0.5, 0.5]]}}, "values": {"formation_energy_eV_per_atom": 0.082, "energy_above_hull_meV_per_atom": 132, "cohesive_energy_eV_per_atom": 3.32, "band_gap_eV": 0.0, "states_at_fermi_level_per_eV_per_atom": 0.17, "unenhanced_sommerfeld_coefficient_mJ_per_K2_per_mol_of_atoms": 0.39, "density_g_per_cm3": 13.43, "volume_Å3_per_atom": 17.76, "magnetic_order": "none", "formation_energy_with_spin_orbit_eV_per_atom": 0.091, "band_gap_with_spin_orbit_eV": 0.0, "states_at_fermi_level_with_spin_orbit_per_eV_per_atom": 0.17, "dimensions_of_bonding": 3, "is_polar": false, "nearest_neighbours_Å": {"Au–Ag": 2.85, "Au–Ge": 2.85}, "neighbours": {"Au": "4 Ag at 2.85 Å, 4 Ge at 2.85 Å and 6 Au at 3.29 Å", "Ag": "8 Au at 2.85 Å and 6 Ge at 3.29 Å", "Ge": "8 Au at 2.85 Å and 6 Ag at 3.29 Å"}, "lowest_mixture_of_other_formulas": [{"formula": "Ag2Au3", "space_group": "P4/m", "share_of_atoms": 0.417, "formation_energy_eV_per_atom": -0.071, "structure_is_from": "OQMD"}, {"formula": "AgAu3", "space_group": "Pm-3m", "share_of_atoms": 0.333, "formation_energy_eV_per_atom": -0.06, "structure_is_from": "the Materials Project"}, {"formula": "Ge", "share_of_atoms": 0.25}], "energy_above_that_mixture_meV_per_atom": 132}, "notes_on_the_results": {"notes": ["No lower state came from starting with parallel spins."]}, "run_times": {"relaxation_and_ground_state": ["The learned potential PET-MAD, first guess at the structure, which DFT may not use (4 atoms): 18 s on 4 vCPUs (AMD EPYC).", "r²SCAN single point, 4 runs (4 atoms): from 4 s (5×5×5 k-mesh, spin-polarised) to 5 s (432 k-points, spin-polarised, light settings) on 4 vCPUs (AMD EPYC), summing to 17 s.", "r²SCAN relaxation, 2 runs (4 atoms): 6 s (8×8×8 k-mesh, 5 steps) and 11 s (14×14×14 k-mesh, 4 steps) on 4 vCPUs (AMD EPYC).", "r²SCAN single point with band energies (4 atoms, 9×9×9 k-mesh, bands at 108 k-points): 6 s on 4 vCPUs (AMD EPYC).", "r²SCAN single point with density of states (4 atoms, 2,000 k-points): 9 s on 4 vCPUs (AMD EPYC).", "r²SCAN+SOC single point with density of states (4 atoms, 2,000 k-points): 12 s on 16 vCPUs (AMD EPYC).", "Together these used 7.7 vCPU-minutes."]}}